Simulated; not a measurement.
{"formula": "KLaSiTe4", "space_group": "P2_1", "property": "refractive index and optical absorption", "method": {"name": "r²SCAN+rVV10 by independent particles, moved to HSE06's gap, without excitons, local fields, phonons or spin–orbit coupling", "program": "dft", "known_error": "In our tests on 54 crystals with direct gaps over 1.2 eV, it missed the refractive index measured below the gap by 3% on average, while Abbe numbers were about a quarter too high, and absorption near the edge was often only half the measured."}, "notes": ["If p, d or f levels of Te form a band edge, spin–orbit coupling mixes them, which can brighten a weak or forbidden transition, though not one that parity forbids, and can shrink the spread between polarisations. r²SCAN+rVV10 misplaces the f levels of La, so the transitions from or to them are unreliable.", "The onsets share the error of HSE06's gap. In our tests on 150 semiconductors to which it gave 1 to 4 eV, HSE06 missed the measured gap by 0.3 eV on average, and was up to about 1 eV too narrow in ionic ones.", "The remaining notes are on the crystal's structure and ground state.", "The gap in r²SCAN+rVV10 is typically 20 to 30% too narrow, by our tests.", "With spin–orbit coupling a gap in r²SCAN+rVV10 is usually too narrow, so it needn't be nearer the real one than the gap without."], "caution": "Some of these results are doubtful; see the notes after them.", "structure": {"cell": {"a": 7.313, "b": 7.621, "c": 9.412, "beta": 107.9}, "sites": [["K", "2a", 0.2486, 0, 0.0608], ["La", "2a", 0.2305, -0.0014, 0.5545], ["Si", "2a", 0.217, 0.4621, 0.3151], ["Te", "2a", 0.0161, 0.7363, 0.275], ["Te", "2a", 0.0346, 0.7242, 0.741], ["Te", "2a", 0.4129, 0.456, 0.1413], ["Te", "2a", 0.4169, 0.4105, 0.5812]], "relaxed_in": "r²SCAN+rVV10", "starting_structure": "a guess, made by putting other elements into another crystal's structure, and relaxing or resizing it with learned potentials"}, "values": {"refractive_index_at_long_wavelengths": 2.62, "electronic_permittivity": 6.86, "refractive_index_at_589_nm": 3.0, "refractive_index_at_589_nm_by_polarisation": {"perpendicular to the ab plane": 2.79, "along a": 3.08, "along b": 3.13}, "birefringence_at_long_wavelengths": 0.152, "birefringence_at_589_nm": 0.342, "abbe_number": null, "onset_of_direct_absorption_at_1_per_μm_eV": 2.16, "onset_above_band_gap_eV": 0.2, "onset_of_direct_absorption_at_10_per_μm_eV": 2.73, "direct_absorption_at_589_nm_per_μm": 0.44, "efficiency_of_an_ideal_solar_cell_0.5_μm_thick_by_direct_absorption_percent": 18.4}, "ground_state": {"method": "r²SCAN+rVV10", "program": "dft", "energy_above_hull_meV_per_atom": 0, "magnetic_order": "none"}, "notes_on_the_results": {"notes": ["Every transition is moved up by 0.37 eV, which makes the least direct gap 1.97 eV, as in HSE06. That is also its band gap, to within 0.02 eV.", "The transition across r²SCAN+rVV10's least direct gap, at Γ, is weak: its Kane energy 2|p|²/m is 0.07 eV, as a mean over polarisations. The first transition at that point whose mean Kane energy is 1 eV or more lies 1.84 eV higher.", "Some polarisation reaches 1 per μm at 2.14 eV, and at 2.27 eV all of them do, a spread of 0.14 eV. The first polarisation lies along b and the last nearly perpendicular to the ab plane, 90° apart.", "Up to 9 eV, the mean ε₂, smoothed by 0.1 eV, has a peak of 12 at 5.6 eV.", "Light of 589 nm lies above the direct gap, so the index there is the real part of a complex one, which we haven't tested and which can change fast with the wavelength. The mean index rises by 0.3091 from 656 to 486 nm, for an Abbe number of 6.5, which doesn't count, since the crystal absorbs at or near those wavelengths.", "Sunlight (AM1.5G) offers 15.4 mA/cm² above the band gap of 1.96 eV, of which a film 500 nm thick on a mirror, with no reflection at its front, absorbs 12.0. With only the radiative loss of a perfect absorber with that gap, a film's efficiency would be 18.4%.", "Spin–orbit coupling, which is left out, narrows the least direct gap by 0.22 eV, and may move the onsets by as much. The absorption at 589 nm could then be much stronger."]}, "run_times": {"this_property": ["HSE06 single point with band energies (14 atoms, 24 k-points, bands at 5 k-points): 41 s on 32 vCPUs (Intel Xeon).", "r²SCAN+rVV10 single point with independent-particle optics (14 atoms, 36 k-points, 197 bands, k·p interpolation between the k-points): 82 s on 4 vCPUs (AMD EPYC).", "r²SCAN+rVV10 single point with independent-particle optics (14 atoms, 36 k-points, 1 k-point for the optics, 53 empty bands): 44 s on 4 vCPUs (AMD EPYC).", "Together these used 30 vCPU-minutes."]}}